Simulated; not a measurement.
{"formula": "Cs3MnF7", "space_group": "P4/mbm", "property": "magnetic ground state among collinear orders", "method": {"name": "r²SCAN+U (U = 1.7 eV on Mn)", "program": "dft", "known_error": "On oxides and halides with a U in our tests, it told rightly whether a magnet has a net moment or is an antiferromagnet in 158 of 184, missed measured ordered moments by 0.3 μB on average, and gave an order to 10 of 11 that really have none. Its competing phases and elements may have used one too. Put on one zero, their energies agreed within 0.13 meV per atom in nine of ten, but about one magnetic run in fifty ended in another state."}, "notes": ["The moments are spins alone, and a site's is that within a sphere whose radius is about 0.4 of its atom's shortest bond.", "In our tests on five chlorides and bromides, the gap in r²SCAN with a U was up to 1.5 eV too narrow. We have tested no fluoride, whose gap may be several eV too narrow."], "caution": "Some of these results are doubtful; see the notes after them.", "structure": {"cell": {"a": 8.337, "c": 6.24}, "sites": [["Cs", "2a", 0, 0, 0], ["Cs", "4h", 0.1914, 0.6914, 0.5], ["Mn", "2d", 0, 0.5, 0], ["F", "2b", 0, 0, 0.5], ["F", "4g", 0.1537, 0.6537, 0], ["F", "8k", 0.3919, 0.8919, 0.2072]], "relaxed_in": "r²SCAN+U (U = 1.7 eV on Mn)", "starting_structure": "a measured one from the Crystallography Open Database"}, "values": {"magnetic_order": "ferromagnetic", "kind_of_order_is_decided_in_this_method": false, "net_moment_μB_per_formula_unit": 3.0, "magnetisation_T": 0.16, "site_moments_μB": {"Mn": 2.5}, "list_of_orders": [{"order": "parallel spins", "energy_meV_per_magnetic_atom": 0}, {"order": "spins opposed in none of the Mn–Mn pairs at 5.89 Å and all at 6.24 Å", "energy_meV_per_magnetic_atom": 0.0}, {"order": "spins opposed in half of the Mn–Mn pairs at 5.89 Å and all at 6.24 Å", "energy_meV_per_magnetic_atom": 0.2}, {"order": "spins opposed in half of the Mn–Mn pairs at 5.89 Å and none at 6.24 Å", "energy_meV_per_magnetic_atom": 0.2}, {"order": "spins opposed in all of the Mn–Mn pairs at 5.89 Å and all at 6.24 Å", "energy_meV_per_magnetic_atom": 0.4}]}, "ground_state": {"method": "r²SCAN+U", "program": "dft", "energy_above_hull_meV_per_atom": 0}, "notes_on_the_results": {"notes": ["By their coarse meshes of k-points, the list's energies can be several meV off.", "The lowest orders that were compared lie within 1 meV per magnetic atom of each other, so in this method the crystal would order only below about 10 K, if at all, unless other pairs of spins couple more strongly.", "The magnetic order is undecided, since the lowest states are too close to rank with confidence. One of them has opposed spins and no net moment, and the values are for another.", "This is the lowest state found from seven collinear starts. The list's distances and energies, per Mn, are from rougher runs with fewer k-points, on the structure relaxed from parallel spins. With the full k-points, and relaxed only where that promised a gain, the best other state lies within 0.1 meV per Mn of it. The list leaves out further states, from +0.5 up."]}}